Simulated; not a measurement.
{"title": "Si in place of Ga, by its depth in GaSb(110)", "sort": "surface segregation", "process": "epitaxy on GaSb from the vapour, or its doping, pretreatment or contamination", "equation": "Si (deep) + Ga (shallow) → Si (shallow) + Ga (deep)", "surface": "GaSb(110): unreconstructed, and the face of cleavage rather than the usual one of growth. It is clean.", "series": [{"series": "surface segregation, as the crystal changes (dopant: Si; its sublattice: cation sites; face: (110); cover: none)", "what_changes": "the crystal", "here": "GaSb"}, {"series": "surface segregation, as the dopant changes (its sublattice: cation sites; crystal: GaSb; face: (110); cover: none)", "what_changes": "the dopant", "here": "Si"}, {"series": "surface segregation, as its sublattice changes (dopant: Si; crystal: GaSb; face: (110); cover: none)", "what_changes": "its sublattice", "here": "cation sites"}], "method": {"slab": "The slab has 9 atomic layers, and was built at the bulk's r²SCAN+rVV10 lattice constants. Its lowest layer is held, as is the underside's ending of H. The top's reconstruction and cover were chosen, and weren't tested against others. The dopant was relaxed from the lattice's sites, and from those with four neighbours in the lattice also with one bond stretched. No other form, such as an interstitial, was searched for. For this record DFT relaxed all but the 24 held atoms of the slab's 120 (Ga₅₃SiSb₅₄H₁₂), in a periodic cell of 12.95 by 12.21 Å at 90° (1.58 nm²) that is 32.5 Å high.", "dft": "Plane-wave PAW DFT in our DFT code, with a cutoff of 510 eV (around which the plane waves fade out), a 2×2 mesh of k-points shifted from Γ by 0.5 and 0.5 of a step, Gaussian smearing of 0.02 eV and a dipole correction. Structures were converged on r²SCAN+rVV10's own forces, to 0.03 eV/Å unless a doubt says otherwise, by our optimiser, in which a learned potential only chooses the next point. Each energy is then a single point with a search for lower electronic states, magnetic ones included. The values in HSE06-D3(BJ), rev-vdW-DF2 and RPBE are such single points on r²SCAN+rVV10's structures, and not those methods' own minima or saddles. RPBE has no dispersion term, so can put a state that dispersion binds, as it does a large adsorbed molecule, far too high. The values on a finer k-mesh are single points on the same structures.", "search": "Each slab was relaxed by DFT from the built lattice, with no search for rebuilt forms, so a lower form may exist.", "warnings": "The optimiser's points go through the program's interface for dynamics, which can warn of a trajectory's energy whenever the search jumps to an unrelated structure. A real change of electronic state at a given structure shows against its single point, and is then listed as a doubt."}, "known_errors": ["This sort of step missed our check against measurements. Against 6 measured segregation enthalpies on Si(001) and Ge(001), r²SCAN+rVV10 was off by 0.29 eV on average (53% of their mean size), and too low in 4. On the same structures the error was 0.30 eV (53%) in HSE06-D3(BJ), 0.26 eV (47%) in rev-vdW-DF2, 0.28 eV (51%) in RPBE. Of 9 differences over 0.3 eV between those cases, r²SCAN+rVV10 had the right sign in 8, and was off by 0.39 eV (72%) on average. The references are all one laboratory's, from growth that may not have reached equilibrium, and no compound was checked.", "On our structures, mostly of non-metals, VASP's single points repeated 133 of r²SCAN+rVV10's barriers to 0.008 eV on average (1% of their mean size), and 159 reaction energies to 0.012 eV (1%). A finer k-mesh moved such values by under 0.01 eV on average (under 1%), and by 0.17 eV at most.", "Segregation energies can depend more on the k-mesh than that average, where the dopant gives a carrier. A dopant can also give its carrier to the surface's own states, and its energy then needn't have levelled off by the deep reference's layer.", "Energies are electronic ones, extrapolated to no smearing, with no zero-point, thermal or entropy terms and no spin–orbit coupling. They hold for this slab and coverage, and the slab's size wasn't varied for this case."], "values": [{"quantity": "segregation energy to the top atomic layer", "definition": "The neutral slab's energy with the Si atom there, less that with it in the sixth atomic layer, so it's negative where the shallower site is favoured. There is one Si atom to 158 Å² of the face, so neither state is the dilute bulk's.", "eV": {"r²SCAN+rVV10": -0.71, "HSE06-D3(BJ)": -0.89, "rev-vdW-DF2": -0.35, "RPBE": -0.33, "r²SCAN+rVV10 on a finer k-mesh": -0.61}, "agreement": "The slab's 3 methods with dispersion agree on the sign, and span 0.54 eV, or 76% of r²SCAN+rVV10's value. RPBE, without dispersion, has the same sign as r²SCAN+rVV10."}, {"quantity": "segregation energy to the second atomic layer", "definition": "As for the value before, at this site.", "eV": {"r²SCAN+rVV10": -0.33, "HSE06-D3(BJ)": -0.45, "rev-vdW-DF2": -0.12, "RPBE": -0.06, "r²SCAN+rVV10 on a finer k-mesh": -0.31}, "agreement": "The slab's 3 methods with dispersion agree on the sign, and span 0.33 eV, or 100% of r²SCAN+rVV10's value. RPBE, without dispersion, has the same sign as r²SCAN+rVV10."}, {"quantity": "segregation energy to the third atomic layer", "definition": "As for the value before, at this site.", "eV": {"r²SCAN+rVV10": -0.25, "HSE06-D3(BJ)": -0.3, "rev-vdW-DF2": -0.1, "RPBE": -0.12, "r²SCAN+rVV10 on a finer k-mesh": -0.16}, "agreement": "The slab's 3 methods with dispersion agree on the sign, and span 0.20 eV, or 80% of r²SCAN+rVV10's value. RPBE, without dispersion, has the same sign as r²SCAN+rVV10."}, {"quantity": "segregation energy to the fourth atomic layer", "definition": "As for the value before, at this site.", "eV": {"r²SCAN+rVV10": -0.14, "HSE06-D3(BJ)": -0.23, "rev-vdW-DF2": 0.03, "RPBE": 0.09, "r²SCAN+rVV10 on a finer k-mesh": -0.13}, "agreement": "The slab's 3 methods with dispersion lie on both sides of zero, and span 0.26 eV, or 186% of r²SCAN+rVV10's value. RPBE, without dispersion, has the opposite sign to r²SCAN+rVV10."}], "notes": ["HSE06-D3(BJ)'s values are less sure, since the program warned of the state “Si in the second atomic layer”, the state “Si in the fourth atomic layer” and the state “Si in the sixth atomic layer” (gap may close)."], "states": {"about": "All of these are r²SCAN+rVV10's, unless a key names another method. An atom's number is its place in the cell, and a bonded neighbour is any atom within about 1.3 times the sum of the covalent radii, which at a saddle can be a mere contact. Atoms' moments are Hirshfeld's. A slab's gap and edges are those of the whole thin slab at its k-points, surface states and underside included, so they aren't the material's own. Those points omit Γ, so they can overstate even the slab's gap, and serve only to compare states. The dipole is the whole cell's, and is positive where its positive end is on top.", "each": [{"state": "Si in the top atomic layer", "formula": "Ga₅₃SiSb₅₄H₁₂", "forms_relaxed_by_dft": 1, "bonded_neighbours_Å": {"Si8": "Sb20 2.57, Sb4 2.60, Sb5 2.60"}, "bader_charges_e": {"Si8": 0.06}, "moments_muB": {"cell": 1.0, "Si8": 0.57}, "gap_eV": {"r²SCAN+rVV10": 0.97, "HSE06-D3(BJ)": 1.23}, "band_edges_from_the_vacuum_eV": {"r²SCAN+rVV10": {"highest_filled": -4.87, "lowest_empty": -3.91}, "HSE06-D3(BJ)": {"highest_filled": -4.98, "lowest_empty": -3.75}}, "dipole_e_Å": -0.02, "positions_Å": "Sb4 2.26 4.37 24.88; Sb5 6.38 4.37 24.88; Si8 4.32 5.87 24.40; Sb20 4.32 7.52 22.43"}, {"state": "Si in the second atomic layer", "formula": "Ga₅₃SiSb₅₄H₁₂", "forms_relaxed_by_dft": 2, "bonded_neighbours_Å": {"Si16": "Sb4 2.58, Sb28 2.61, Sb13 2.62, Sb14 2.63"}, "bader_charges_e": {"Si16": 0.16}, "moments_muB": {"cell": 1.0}, "gap_eV": {"r²SCAN+rVV10": 0.19, "HSE06-D3(BJ)": 0.28}, "band_edges_from_the_vacuum_eV": {"r²SCAN+rVV10": {"highest_filled": -4.01, "lowest_empty": -3.82}, "HSE06-D3(BJ)": {"highest_filled": -3.91, "lowest_empty": -3.63}}, "dipole_e_Å": -0.01, "positions_Å": "Sb4 2.16 4.17 24.77; Sb13 0.01 1.46 22.44; Sb14 4.31 1.45 22.44; Si16 2.16 2.96 22.49; Sb28 2.15 4.47 20.35"}, {"state": "Si in the third atomic layer", "formula": "Ga₅₃SiSb₅₄H₁₂", "forms_relaxed_by_dft": 2, "bonded_neighbours_Å": {"Si32": "Sb20 2.61, Sb44 2.62, Sb29 2.62, Sb28 2.62"}, "bader_charges_e": {"Si32": 0.17}, "moments_muB": {"cell": 1.0, "Ga8": 0.37}, "gap_eV": {"r²SCAN+rVV10": 0.41, "HSE06-D3(BJ)": 0.56}, "band_edges_from_the_vacuum_eV": {"r²SCAN+rVV10": {"highest_filled": -4.27, "lowest_empty": -3.85}, "HSE06-D3(BJ)": {"highest_filled": -4.23, "lowest_empty": -3.67}}, "dipole_e_Å": -0.16, "positions_Å": "Sb20 4.32 7.46 22.50; Sb28 2.19 4.51 20.39; Sb29 6.44 4.51 20.39; Si32 4.32 6.05 20.31; Sb44 4.32 7.52 18.15"}, {"state": "Si in the fourth atomic layer", "formula": "Ga₅₃SiSb₅₄H₁₂", "forms_relaxed_by_dft": 2, "bonded_neighbours_Å": {"Si40": "Sb38 2.62, Sb37 2.62, Sb28 2.62, Sb52 2.62"}, "bader_charges_e": {"Si40": 0.17}, "moments_muB": {"cell": 1.0}, "gap_eV": {"r²SCAN+rVV10": 0.16, "HSE06-D3(BJ)": 0.25}, "band_edges_from_the_vacuum_eV": {"r²SCAN+rVV10": {"highest_filled": -4.03, "lowest_empty": -3.87}, "HSE06-D3(BJ)": {"highest_filled": -3.93, "lowest_empty": -3.68}}, "dipole_e_Å": -0.25, "positions_Å": "Sb28 2.16 4.43 20.34; Sb37 0.02 1.46 18.16; Sb38 4.29 1.46 18.16; Si40 2.16 2.97 18.18; Sb52 2.16 4.47 16.03"}, {"state": "Si in the sixth atomic layer", "formula": "Ga₅₃SiSb₅₄H₁₂", "forms_relaxed_by_dft": 2, "bonded_neighbours_Å": {"Si64": "Sb62 2.63, Sb61 2.63, Sb52 2.63, Sb76 2.64"}, "bader_charges_e": {"Si64": 0.16}, "moments_muB": {"cell": 0.98}, "gap_eV": {"r²SCAN+rVV10": 0.07, "HSE06-D3(BJ)": 0.11}, "band_edges_from_the_vacuum_eV": {"HSE06-D3(BJ)": {"highest_filled": -3.72, "lowest_empty": -3.61}}, "dipole_e_Å": -0.22, "positions_Å": "Sb52 2.16 4.46 16.03; Sb61 0.02 1.44 13.89; Sb62 4.30 1.44 13.89; Si64 2.16 2.97 13.86; Sb76 2.16 4.48 11.70"}]}, "run_times": ["r²SCAN+rVV10 relaxation in our DFT code, with the learned potential PET-MAD choosing the steps, 9 runs (120 atoms): 369 to 1,917 s each on 32 vCPUs (AMD EPYC, Intel Xeon).", "r²SCAN+rVV10 single point in our DFT code, with a search for lower electronic states, 9 runs (120 atoms): 248 to 769 s each on 32 vCPUs (AMD EPYC, AMD EPYC 9755, Intel Xeon).", "rev-vdW-DF2 single point in our DFT code, with a search for lower electronic states, 5 runs (120 atoms): 188 to 573 s each on 32 vCPUs (AMD EPYC, AMD EPYC 9755).", "RPBE single point in our DFT code, with a search for lower electronic states, 5 runs (120 atoms): 268 to 829 s each on 32 vCPUs (AMD EPYC 9755).", "HSE06-D3(BJ) single point in our DFT code, with a search for lower electronic states, 5 runs (120 atoms): 40 to 48 s each on one H100.", "r²SCAN+rVV10 single point in our DFT code, with a search for lower electronic states, 5 runs (120 atoms): 715 to 1,130 s each on 60 vCPUs (AMD EPYC, Intel Xeon)."]}